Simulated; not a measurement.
{"formula": "RaZnOS", "space_group": "Cmcm", "property": "electric field gradients and quadrupole couplings", "method": {"name": "r²SCAN", "program": "dft", "known_error": "In our tests on 74 crystals, 83 quadrupole couplings of various elements lay typically 10% from the measured ones, and within 25% four times in five, though small ones can be far off."}, "notes": ["The gradients are for atoms at rest. Vzz is the tensor's principal value of largest size. A coupling is the size of eQVzz/h, for the isotope's tabulated quadrupole moment Q (Stone, IAEA, INDC(NDS)-0833, 2021).", "We haven't compared a gradient at Ra with measurement, so the known error doesn't cover it.", "The values leave out spin–orbit coupling.", "The remaining notes are on the crystal's structure and ground state.", "Nearly all the compounds of Ra from which the hull is built are copies of like elements' compounds, so a missing competing phase is likelier than usual.", "The gap in r²SCAN is typically 20 to 30% too narrow, by our tests."], "caution": "Some of these results are doubtful; see the notes after them.", "values": {"sites": {"Ra": {"Vzz_1e21_V_per_m2": -17.2, "asymmetry": 0.16}, "Zn": {"Vzz_1e21_V_per_m2": -1.27, "asymmetry": 0.11, "Vzz_axis": "along c", "isotope": "67Zn", "quadrupole_coupling_size_MHz": 3.76, "highest_NQR_line_MHz": 1.13}, "O": {"Vzz_1e21_V_per_m2": 7.78, "asymmetry": 0.08, "isotope": "17O", "quadrupole_coupling_size_MHz": 4.81, "highest_NQR_line_MHz": 1.44}, "S": {"Vzz_1e21_V_per_m2": 7.7, "asymmetry": 0.92, "isotope": "33S", "quadrupole_coupling_size_MHz": 12.9, "highest_NQR_line_MHz": 7.31}}}, "structure": {"cell": {"a": 4.01, "b": 13.212, "c": 6.261}, "sites": [["Ra", "4c", 0, 0.3897, 0.25], ["Zn", "4c", 0, 0.0927, 0.25], ["O", "4a", 0, 0, 0], ["S", "4c", 0, 0.6858, 0.25]], "relaxed_in": "r²SCAN", "starting_structure": "a calculated one, made by putting other elements into a structure from the Materials Project or the Crystallography Open Database, with its cell estimated from like compounds, by learned potentials and a fit to DFT's volumes"}, "ground_state": {"method": "r²SCAN", "program": "dft", "energy_above_hull_meV_per_atom": 0, "magnetic_order": "none"}, "notes_on_the_results": {"notes": ["Where the asymmetry is near 1, Vzz's sign and axis say little."]}, "run_times": {"this_property": ["r²SCAN single point with electric field gradients (8 atoms, 216 k-points): 21 s on 4 vCPUs (Intel Xeon)."]}}